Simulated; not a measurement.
{"series": "Ions by the loss of NEt2 from Hf(NEt2)ₙ, in the gas", "what_changes": "the number of NEt2 ligands, n", "about": "These values are gathered from the members' own records, and the series may have further members that aren't given here. A pair of members is compared in the methods that have both. The methods disagree on it if two put it in opposite orders, each by more than any stated margin, and it's otherwise too close to tell if one is within that margin. Signs are counted likewise. A percentage is null where the mean size is within the margin. Agreement between methods doesn't show that they're right.", "quantities": [{"quantity": "the threshold at 0 K of dissociative attachment, with the electron on what is lost, in eV", "methods_and_checks": ["A threshold is the least energy that an electron has to bring for the parts at rest, with no barrier or resonance calculated, and a negative one means that the step gives out energy. Single points in PySCF, in a triple-zeta basis with diffuse functions (quadruple zeta for CCSD(T)), on ωB97X-D3(BJ) structures, with a shared spin–orbit shift and, unless the value is vertical, zero-point energy. A member may never have been made. Each ion has the lowest form that any start reached. Other isomers weren't searched for, and may lie lower. Thresholds of attachment aren't checked against measurements."], "members": [{"member": "e⁻ + Hf(NEt2) → Hf + NEt2⁻", "note": "One determinant may give only part of the spin–orbit lowering of the free Hf, so thresholds that produce it may be too high.", "ωB97M-V": 3.16, "PBE0-D3(BJ)": 3.26, "r²SCAN-D4": 3.2, "B2GP-PLYP-D3(BJ)": 3.34, "CCSD(T)": 3.26}, {"member": "e⁻ + Hf(NEt2)2 → Hf(NEt2) + NEt2⁻", "ωB97M-V": 3.07, "PBE0-D3(BJ)": 3.05, "r²SCAN-D4": 2.88, "B2GP-PLYP-D3(BJ)": 3.24}, {"member": "e⁻ + Hf(NEt2)3 → Hf(NEt2)2 + NEt2⁻", "ωB97M-V": 3.17, "PBE0-D3(BJ)": 3.37, "r²SCAN-D4": 3.52, "B2GP-PLYP-D3(BJ)": 3.3}, {"member": "e⁻ + Hf(NEt2)4 → Hf(NEt2)3 + NEt2⁻", "ωB97M-V": 3.52, "PBE0-D3(BJ)": 3.34, "r²SCAN-D4": 3.18, "B2GP-PLYP-D3(BJ)": 3.53}], "agreement": {"margin": 0.05, "all methods": {"on_each_member's_sign": {"agree": 4, "disagree": 0}, "on_each_pair's_order": {"agree": 3, "disagree": 1, "too_close_to_tell": 2}}, "PBE0-D3(BJ) against ωB97M-V": {"on_each_member's_sign": {"agree": 4, "disagree": 0}, "on_each_pair's_order": {"agree": 4, "disagree": 0, "too_close_to_tell": 2}, "mean_difference": 0.025, "mean_absolute_difference_as_percent_of_the_mean_size": 3.9, "mean_absolute_difference_in_changes_between_members_as_percent_of_their_mean_size": 92.6}, "r²SCAN-D4 against ωB97M-V": {"on_each_member's_sign": {"agree": 4, "disagree": 0}, "on_each_pair's_order": {"agree": 3, "disagree": 1, "too_close_to_tell": 2}, "mean_difference": -0.035, "mean_absolute_difference_as_percent_of_the_mean_size": 7.1, "mean_absolute_difference_in_changes_between_members_as_percent_of_their_mean_size": 169.1}, "B2GP-PLYP-D3(BJ) against ωB97M-V": {"on_each_member's_sign": {"agree": 4, "disagree": 0}, "on_each_pair's_order": {"agree": 5, "disagree": 0, "too_close_to_tell": 1}, "mean_difference": 0.122, "mean_absolute_difference_as_percent_of_the_mean_size": 3.8, "mean_absolute_difference_in_changes_between_members_as_percent_of_their_mean_size": 40.4}}}, {"quantity": "the threshold at 0 K of dissociative ionisation, in eV", "methods_and_checks": ["A threshold is the least energy that an electron has to bring for the parts at rest, with no barrier or resonance calculated, and a negative one means that the step gives out energy. Single points in PySCF, in a triple-zeta basis with diffuse functions (quadruple zeta for CCSD(T)), on ωB97X-D3(BJ) structures, with a shared spin–orbit shift and, unless the value is vertical, zero-point energy. A member may never have been made. Each ion has the lowest form that any start reached. Other isomers weren't searched for, and may lie lower. The check that follows covers only the members that are marked as within it. On 16 measured thresholds of dissociative ionisation (of halomethanes, three hydrides and three carbonyls), ωB97M-V is off by a mean of 0.25 eV (2.1%), which passes the limit of 3% that was set beforehand, as do its trends."], "members": [{"member": "e⁻ + Hf(NEt2) → Hf⁺ + NEt2 + 2 e⁻", "note": "In ωB97M-V, Hf⁺ is a mixture of spins (⟨S²⟩ is 0.91, against 0.75 for a pure doublet), and no energy is corrected for that. One determinant may give only part of the spin–orbit lowering of the free Hf⁺, so thresholds that produce it may be too high.", "ωB97M-V": 10.28, "PBE0-D3(BJ)": 10.42, "r²SCAN-D4": 10.35, "B2GP-PLYP-D3(BJ)": 10.51, "CCSD(T)": 10.42}, {"member": "e⁻ + Hf(NEt2)2 → Hf(NEt2)⁺ + NEt2 + 2 e⁻", "ωB97M-V": 9.48, "PBE0-D3(BJ)": 9.35, "r²SCAN-D4": 9.18, "B2GP-PLYP-D3(BJ)": 9.57}, {"member": "e⁻ + Hf(NEt2)3 → Hf(NEt2)2⁺ (rearranged) + NEt2 + 2 e⁻", "note": "Hf(NEt2)2⁺ has 2 new Hf–C contacts at a bonding distance (2.66 Å). So this value isn't comparable with an intact ion's.", "ωB97M-V": 9.04, "PBE0-D3(BJ)": 8.9, "r²SCAN-D4": 8.84, "B2GP-PLYP-D3(BJ)": 9.09}, {"member": "e⁻ + Hf(NEt2)4 → Hf(NEt2)3⁺ (rearranged) + NEt2 + 2 e⁻", "note": "Hf(NEt2)3⁺ has 3 new Hf–C contacts at a bonding distance (2.68, 2.69, 2.73 Å). So this value isn't comparable with an intact ion's.", "ωB97M-V": 8.75, "PBE0-D3(BJ)": 8.52, "r²SCAN-D4": 8.4, "B2GP-PLYP-D3(BJ)": 8.74}], "agreement": {"margin": 0.05, "all methods": {"on_each_member's_sign": {"agree": 4, "disagree": 0}, "on_each_pair's_order": {"agree": 6, "disagree": 0}}, "PBE0-D3(BJ) against ωB97M-V": {"on_each_member's_sign": {"agree": 4, "disagree": 0}, "on_each_pair's_order": {"agree": 6, "disagree": 0}, "mean_difference": -0.09, "mean_absolute_difference_as_percent_of_the_mean_size": 1.7, "mean_absolute_difference_in_changes_between_members_as_percent_of_their_mean_size": 22.3}, "r²SCAN-D4 against ωB97M-V": {"on_each_member's_sign": {"agree": 4, "disagree": 0}, "on_each_pair's_order": {"agree": 6, "disagree": 0}, "mean_difference": -0.195, "mean_absolute_difference_as_percent_of_the_mean_size": 2.5, "mean_absolute_difference_in_changes_between_members_as_percent_of_their_mean_size": 27.0}, "B2GP-PLYP-D3(BJ) against ωB97M-V": {"on_each_member's_sign": {"agree": 4, "disagree": 0}, "on_each_pair's_order": {"agree": 6, "disagree": 0}, "mean_difference": 0.09, "mean_absolute_difference_as_percent_of_the_mean_size": 1.0, "mean_absolute_difference_in_changes_between_members_as_percent_of_their_mean_size": 15.1}}}, {"quantity": "the threshold at 0 K of dissociative attachment, with the electron on what remains, in eV", "methods_and_checks": ["A threshold is the least energy that an electron has to bring for the parts at rest, with no barrier or resonance calculated, and a negative one means that the step gives out energy. Single points in PySCF, in a triple-zeta basis with diffuse functions (quadruple zeta for CCSD(T)), on ωB97X-D3(BJ) structures, with a shared spin–orbit shift and, unless the value is vertical, zero-point energy. A member may never have been made. Each ion has the lowest form that any start reached. Other isomers weren't searched for, and may lie lower. Thresholds of attachment aren't checked against measurements."], "members": [{"member": "e⁻ + Hf(NEt2)3 → Hf(NEt2)2⁻ + NEt2", "note": "In the reference determinant of B2GP-PLYP-D3(BJ), Hf(NEt2)2⁻ is a mixture of spins (⟨S²⟩ is 0.90, against 0.75 for a pure doublet), which makes B2GP-PLYP-D3(BJ) less sure.", "ωB97M-V": 3.8, "PBE0-D3(BJ)": 3.77, "r²SCAN-D4": 3.75, "B2GP-PLYP-D3(BJ)": 4.0}, {"member": "e⁻ + Hf(NEt2)4 → Hf(NEt2)3⁻ + NEt2", "ωB97M-V": 4.12, "PBE0-D3(BJ)": 3.91, "r²SCAN-D4": 3.79, "B2GP-PLYP-D3(BJ)": 4.14}], "agreement": {"margin": 0.05, "all methods": {"on_each_member's_sign": {"agree": 2, "disagree": 0}, "on_each_pair's_order": {"agree": 0, "disagree": 0, "too_close_to_tell": 1}}, "PBE0-D3(BJ) against ωB97M-V": {"on_each_member's_sign": {"agree": 2, "disagree": 0}, "on_each_pair's_order": {"agree": 1, "disagree": 0}, "mean_difference": -0.12, "mean_absolute_difference_as_percent_of_the_mean_size": 3.0, "mean_absolute_difference_in_changes_between_members_as_percent_of_their_mean_size": 56.2}, "r²SCAN-D4 against ωB97M-V": {"on_each_member's_sign": {"agree": 2, "disagree": 0}, "on_each_pair's_order": {"agree": 0, "disagree": 0, "too_close_to_tell": 1}, "mean_difference": -0.19, "mean_absolute_difference_as_percent_of_the_mean_size": 4.8, "mean_absolute_difference_in_changes_between_members_as_percent_of_their_mean_size": 87.5}, "B2GP-PLYP-D3(BJ) against ωB97M-V": {"on_each_member's_sign": {"agree": 2, "disagree": 0}, "on_each_pair's_order": {"agree": 1, "disagree": 0}, "mean_difference": 0.11, "mean_absolute_difference_as_percent_of_the_mean_size": 2.8, "mean_absolute_difference_in_changes_between_members_as_percent_of_their_mean_size": 56.3}}}]}